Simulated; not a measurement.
{"formula": "Sr2Pd12Cu5", "space_group": "R-3m", "property": "optical response and colour of a metal", "method": {"name": "r²SCAN", "program": "dft", "known_error": "In our tests on 21 metals, its reflectance near 633 nm missed the measured one by 4 percentage points in the median, but by 19 to 28 in copper, TiN and AuAl₂, and in an earlier test by 38 in VN."}, "notes": ["The spectrum is that of independent particles, without local fields or spin–orbit coupling. The free electrons' damping isn't calculated, but taken as 0.1 eV. The transitions between bands are smeared by 0.1 eV, and their lifetimes, which would smooth peaks and dips, are left out.", "A reflectance is a flat surface's at normal incidence, and the colour is that of its mirror reflection in daylight. They and ε are means over polarisations. The film is free-standing and has that mean ε, and the sunlight is AM1.5G. The sphere is far smaller than the wavelength, and a value for a range is a mean over photon energy.", "r²SCAN puts the filled d bands of Cu too high, so any transitions from them begin too low, in a true metal by some tenths of an eV.", "The lowest plasmon is taken as the first energy at which ε₁ rises through zero with an ε₂ under 2, or under 5 if that zero is sharp. The strongest peak of energy loss can lie far higher."], "values": {"unscreened_plasma_energy_of_free_electrons_eV": 2.9, "least_unscreened_plasma_energy_over_polarisations_eV": 2.83, "polarisation_of_plasmon_and_onset": "none, as they are those of the mean ε", "lowest_plasmon_eV": 7.51, "interband_onset_eV": null, "reflectance_percent": {"450 nm": 50, "550 nm": 51, "633 nm": 55, "650 nm": 56}, "permittivity_at_633_nm": {"ε1": -3.7, "ε2": 16}, "interband_ε2": {"0.5 eV": 82, "0.75 eV": 49, "1 eV": 37, "1.25 eV": 26, "1.5 eV": 21, "2 eV": 15, "3 eV": 13, "5 eV": 5.0}, "plasmonic_quality_−ε1/ε2_at_633_nm": 0.23, "colour_CIELAB": {"L*": 77, "a*": 3, "b*": 2, "C*": 3}, "sunlight_absorbed_by_an_opaque_piece_percent": 40, "daylight_through_a_10_nm_film_percent": 30, "width_of_hyperbolic_range_eV": 0.0, "absorption_of_a_small_sphere_in_water_um2_per_um3": {"400 to 700 nm": 18, "700 to 1350 nm": 5.9}, "mean_interband_ε2_from_800_to_2500_nm": 39}, "structure": {"cell": {"a": 9.032, "c": 13.156}, "sites": [["Sr", "6c", 0, 0, 0.3455], ["Pd", "18f", 0.2907, 0, 0], ["Pd", "18h", 0.1584, 0.8416, 0.1821], ["Cu", "6c", 0, 0, 0.0933], ["Cu", "9d", 0.5, 0, 0.5]], "relaxed_in": "r²SCAN", "starting_structure": "a calculated one from the Alexandria database"}, "ground_state": {"method": "r²SCAN", "program": "dft", "energy_above_hull_meV_per_atom": 37, "magnetic_order": "none"}, "notes_on_the_results": {"notes": ["The free electrons' plasma energy is 2.90 eV (2.8 across c and 3.0 along c). With the transitions between bands, the lowest plasmon lies at 7.51 eV, where the mean ε₁ rises through zero and ε₂, with the free electrons' part, is 1.8. By axis, the lowest plasmons are: 7.71 eV (a zero at 2.35 eV is too damped) across c and 7.36 eV along c.", "The mean ε₂ of the transitions between bands is already over 1 at 0.3 eV, the lowest energy that is looked at, so no onset is given. A clear window, in which it stays under 1 just above the plasmon, is looked for only where the plasmon lies under 5 eV.", "At 633 nm, depending on the polarisation, it reflects 52% across c and 62% along c, a contrast of 10 points.", "The absorption of a small sphere of it in water has no strong, clear peak between 0.5 and 5 eV, but rises to 103 μm² per μm³ by 5 eV. The sphere's plasmon needs ε₁ near −3.5 and a small ε₂.", "From 2.36 eV to 2.74 eV, ε₁ is negative for one polarisation and positive for another, and that is the widest of several such stretches. But to count as hyperbolic it has to be larger in size than ε₂ in both, and no such range is 0.05 eV wide. Within that stretch it comes nearest at 2.56 eV, where ε is 0.96 + 14i across c and −3.5 + 13i along c."]}, "run_times": {"this_property": ["r²SCAN single point with independent-particle optics (19 atoms, 200 k-points, 332 bands, k·p interpolation between the k-points): 9.3 min on 4 vCPUs (Intel Xeon)."]}}